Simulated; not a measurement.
{"formula": "Mg2In3CrS8", "space_group": "R-3m", "property": "orbital make-up of the electronic states", "method": {"name": "r²SCAN, with Löwdin's projections of the states", "program": "our DFT code", "known_error": "In our tests on 61 crystals, our DFT code and VASP agreed within 0.05 eV on a centre and 1 point on a share nine times in ten, but another choice of orbitals often changes a share by 10 to 60% of itself, and typically moves a centre by 0.1 eV, or by 0.3 for an early metal's d and 0.7 for a metal's p."}, "notes": ["Our DFT code projects the states on free atoms' orbitals, made orthogonal by Löwdin's method, and our own script averages over energy, so counts and shares are approximate.", "A shell's centre is the mean energy of the middle 80% of its filled states, over all its element's atoms, and its marks are the means around their 10% and 90% points. Its count includes its share of the bonds, so a formally empty shell has one too.", "Energies are from the valence-band top, and states are counted down to −17 eV. A shell may have gaps between its marks, so its centre is a mean and needn't be a level. Weight in a distant band can pull a mark far out, and the centre too.", "The shares of the highest filled and the lowest empty state are means over any states that are degenerate with them. Those within 0.3 eV can differ, since a flatter band nearby can outweigh that state.", "The rest of the states lies in shells that aren't named, such as most elements' outer s, or in no orbital, as between the atoms. Most metals' empty p shells aren't projected on, so their neighbours' counts and shares take in part of that weight.", "These states are calculated without spin–orbit coupling, which would split In 5p.", "The remaining notes are on the crystal's structure and ground state.", "r²SCAN can choose the wrong magnetic order, or give one to a crystal that really has none."], "caution": "The crystal's structure or ground state is in some doubt; see the notes after the results.", "structure": {"cell": {"a": 7.549, "c": 18.365}, "sites": [["Mg", "6c", 0, 0, 0.3749], ["In", "9d", 0.5, 0, 0.5], ["Cr", "3a", 0, 0, 0], ["S", "6c", 0, 0, 0.2427], ["S", "18h", 0.1518, 0.8482, 0.08]], "relaxed_in": "r²SCAN", "starting_structure": "a calculated one from the Materials Project"}, "values": {"filled_shells": {"In 5s": {"electrons_per_atom": 0.9, "centre_eV": -5.89, "lower_mark_eV": -12.7, "upper_mark_eV": -3.2}, "In 5p": {"electrons_per_atom": 1.6, "centre_eV": null, "lower_mark_eV": null, "upper_mark_eV": -1.4}, "Cr 3d": {"electrons_per_atom": 4.6, "centre_eV": -1.75, "lower_mark_eV": -4.3, "upper_mark_eV": -0.5}, "S 3p": {"electrons_per_atom": 4.9, "centre_eV": -2.07, "lower_mark_eV": -4.5, "upper_mark_eV": -0.4}}, "shares_within_0.3_eV_of_the_valence_band_top_percent": {"S 3p": 89, "Cr 3d": 8, "In 5p": 1, "the rest": 2}, "shares_within_0.3_eV_of_the_conduction_band_bottom_percent": {"Cr 3d": 52, "S 3p": 29, "In 5p": 2, "In 5s": 2, "the rest": 14}, "shares_of_the_highest_filled_state_percent": {"S 3p": 98, "the rest": 2}, "shares_of_the_lowest_empty_state_percent": {"Cr 3d": 56, "S 3p": 25, "In 5p": 2, "the rest": 16}}, "ground_state": {"method": "r²SCAN", "program": "our DFT code", "energy_above_hull_meV_per_atom": 18, "magnetic_order": "antiferromagnetic"}, "notes_on_the_results": {"notes": ["Part of In 5p lies far down, among the s bands, which pull its lower mark down to −12.5 eV, and can pull its centre too, which comes out at −6.14 eV, so neither is given as a value.", "The remaining notes are on the crystal's structure and ground state.", "Without a U, the gap in r²SCAN of a compound with moments on an open d shell can be several times too narrow."]}, "run_times": {"this_property": ["Our DFT code, r²SCAN single point with density of states (28 atoms, 4×4×4 k-mesh, 9×9×9 k-mesh for the density of states, spin-polarised): 2.0 min on 16 vCPUs (AMD EPYC)."]}}